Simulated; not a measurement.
{"formula": "LiBaP", "space_group": "P6_3/mmc", "property": "phonon spectrum", "method": {"name": "harmonic phonons by finite displacements in r²SCAN+rVV10", "program": "The DFT code for the forces and phonopy 4.13 for the interpolation, with our own scripts for the force constants and sums", "known_error": "In our tests of r²SCAN on insulators without moments, the highest optical frequency at Γ, without any longitudinal shift, was typically 1.3% from the measured one (91 crystals) and the entropy at 298 K 1.2% (62), with nine in ten within about 6 and 4%, but one soft polar mode was 30% too low."}, "notes": ["The force constants are from frozen waves at 8 distinct wavevectors, on a superlattice that is at least 17 Å across.", "The LO–TO splitting is from Born charges and ε∞ found by perturbation theory with r²SCAN.", "The optical frequencies at Γ are without the shift of the longitudinal modes.", "The sums over the modes are given whether or not the crystal survives to each temperature, and leave out anharmonicity and thermal expansion.", "An instability between the calculated wavevectors could be missed, as could a weak one to a uniform strain.", "The Debye temperature is that of a Debye spectrum with the same mean frequency, and can lie far from the usual one, which rests on the sound waves.", "The dispersion's lines are in the reciprocal axes of the conventional cell, and run from Γ up to the wave that doubles the primitive cell. A point with * is interpolated, which is least sure for the lowest branches, and can make a real mode imaginary. At ζ = 0 the longitudinal modes have their shift for that direction.", "The remaining notes are on the crystal's structure and ground state.", "The gap in r²SCAN+rVV10 is typically 20 to 30% too narrow, by our tests."], "structure": {"cell": {"a": 4.501, "c": 8.673}, "sites": [["Li", "2c", "1/3", "2/3", 0.25], ["Ba", "2a", 0, 0, 0], ["P", "2d", "1/3", "2/3", 0.75]], "relaxed_in": "r²SCAN+rVV10", "starting_structure": "a calculated one from the Materials Project"}, "values": {"has_imaginary_modes": false, "highest_frequency_cm-1": 398, "optical_frequencies_at_gamma_cm-1": [64, 64, 114, 127, 139, 139, 149, 149, 182, 292, 309, 357, 357, 357, 357], "highest_longitudinal_frequency_at_gamma_cm-1": 398, "frequencies_at_zone_boundary_cm-1": {"A": [48, 48, 48, 48, 79, 79, 144, 144, 144, 144, 207, 207, 311, 311, 357, 357, 357, 357], "M": [57, 66, 70, 74, 79, 109, 136, 155, 170, 180, 224, 250, 291, 303, 345, 347, 359, 362], "L": [70, 70, 74, 74, 88, 88, 146, 146, 176, 176, 238, 238, 299, 299, 346, 346, 361, 361]}, "dispersion_cm-1": {"(ζ, 0, 0)": {"ζ = 0": [0, 0, 0, 64, 64, 114, 127, 139, 149, 149, 182, 196, 292, 309, 357, 357, 357, 398], "ζ = 1/8*": [30, 30, 50, 64, 66, 118, 119, 144, 155, 163, 179, 201, 291, 308, 355, 356, 359, 394], "ζ = 1/4": [51, 52, 64, 69, 84, 100, 129, 155, 168, 170, 192, 216, 290, 306, 350, 353, 360, 384], "ζ = 3/8*": [58, 62, 67, 72, 84, 104, 136, 159, 166, 178, 215, 238, 290, 304, 345, 349, 358, 371], "ζ = 1/2": [57, 66, 70, 74, 79, 109, 136, 155, 170, 180, 224, 250, 291, 303, 345, 347, 359, 362]}, "(ζ, ζ, 0)": {"ζ = 0": [0, 0, 0, 64, 64, 114, 127, 139, 149, 149, 182, 196, 292, 309, 357, 357, 357, 398], "ζ = 1/6*": [56, 59, 63, 71, 90, 94, 132, 166, 169, 176, 196, 218, 290, 306, 350, 351, 360, 378], "ζ = 1/4": [65, 66, 74, 75, 82, 99, 140, 149, 192, 202, 214, 235, 292, 302, 345, 348, 355, 360], "ζ = 1/3*": [70, 71, 71, 78, 91, 91, 141, 141, 204, 218, 218, 240, 296, 296, 342, 348, 352, 352], "ζ = 1/2": [57, 66, 70, 74, 79, 109, 136, 155, 170, 180, 224, 250, 291, 303, 345, 347, 359, 362]}, "(0, 0, ζ)": {"ζ = 0": [0, 0, 0, 64, 64, 127, 139, 139, 149, 149, 182, 221, 309, 312, 357, 357, 357, 357], "ζ = 1/8*": [14, 14, 21, 64, 64, 122, 140, 140, 149, 149, 185, 220, 309, 312, 357, 357, 357, 357], "ζ = 1/4*": [27, 27, 41, 61, 61, 111, 141, 141, 148, 148, 192, 217, 309, 312, 357, 357, 357, 357], "ζ = 3/8*": [39, 39, 56, 56, 61, 96, 142, 142, 146, 146, 199, 213, 310, 311, 357, 357, 357, 357], "ζ = 1/2": [48, 48, 48, 48, 79, 79, 144, 144, 144, 144, 207, 207, 311, 311, 357, 357, 357, 357]}}, "density_of_states": {"bin_width_cm-1": 20, "percent_of_modes": [0, 1, 5, 18, 8, 2, 2, 9, 6, 5, 5, 5, 1, 0, 6, 5, 0, 16, 6, 1]}, "mean_frequency_cm-1": 197, "mean_frequency_by_element_cm-1": {"Li": 323, "Ba": 80, "P": 188}, "debye_temperature_of_the_mean_frequency_K": 378, "widest_gap_cm-1": 40, "branch_groups": [{"branches": 12, "range_cm-1": [0, 250], "kinetic_energy_percent": {"Ba": 49, "P": 47}}, {"branches": 2, "range_cm-1": [290, 312], "kinetic_energy_percent": {"Li": 93}}, {"branches": 4, "range_cm-1": [342, 398], "kinetic_energy_percent": {"Li": 92}}], "zero_point_energy_meV_per_atom": 36.6, "vibrational_free_energy_meV_per_atom": {"50 K": 36, "100 K": 32, "200 K": 13, "298 K": -15, "600 K": -145, "1000 K": -375}, "vibrational_entropy_J_per_K_mol_atoms": {"50 K": 4.2, "100 K": 11.4, "200 K": 23.6, "298 K": 32.3, "600 K": 48.8, "1000 K": 61.4}, "isochoric_heat_capacity_J_per_K_mol_atoms": {"50 K": 7.3, "100 K": 14.0, "200 K": 20.5, "298 K": 22.7, "600 K": 24.3, "1000 K": 24.7}, "isochoric_specific_heat_at_298_K_J_per_g_K": 0.389, "mean_on_site_force_constant_N_per_m": {"Li": 44, "Ba": 63, "P": 70}, "rms_displacement_along_one_axis_at_298_K_Å": {"Li": 0.133, "Ba": 0.106, "P": 0.1}, "rms_displacement_along_one_axis_at_0_K_Å": {"Li": 0.091, "Ba": 0.041, "P": 0.057}, "rms_displacement_by_axis_at_298_K_Å": {"Li": {"c": 0.152, "perpendicular to c": 0.122}, "Ba": {"c": 0.105, "perpendicular to c": 0.107}, "P": {"c": 0.116, "perpendicular to c": 0.091}}}, "ground_state": {"method": "r²SCAN+rVV10", "program": "dft", "energy_above_hull_meV_per_atom": 0, "magnetic_order": "none"}, "notes_on_the_results": {"notes": ["The zone's boundary is listed only where a wave doubles the cell. The softest mode there has 90% of its kinetic energy on Ba, and moves the atoms mostly perpendicular to c. Ba moves furthest."]}, "run_times": {"this_property": ["r²SCAN+rVV10 single point, 7 runs (6 atoms, 192 k-points): 10 to 18 s each on 4 vCPUs (AMD EPYC), summing to 1.7 min.", "r²SCAN+rVV10 single point, 21 runs: from 10 s (12 atoms, 96 k-points) to 22 s (24 atoms, 48 k-points) on 16 vCPUs, summing to 5.6 min.", "r²SCAN DFPT permittivity and Born charges with their ground state (6 atoms, 196 k-points, further k-points of its own for the field's response): 26 s on 4 vCPUs (AMD EPYC).", "phonopy, phonon spectrum and thermal properties from given force constants (6 atoms): 1 s on 4 vCPUs (AMD EPYC).", "phonopy, phonon density of states from given force constants (6 atoms): 2 s on 4 vCPUs (AMD EPYC).", "phonopy, phonon dispersion from given force constants (6 atoms): 2 s on 4 vCPUs (AMD EPYC).", "Together these used 98 vCPU-minutes."]}}